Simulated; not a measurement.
{"material": "amorphous Si₇₂H₂₃N₅ at 2.150 g/cm³", "nominal_atomic_percent": {"H": 23.0, "N": 5.0, "Si": 72.0}, "how_its_cells_were_made": "Learned potentials (NEPs) cooled 6 melts of about 121 atoms (starting temperature 2000 to 2300 K) at 4.5 to 78 K/ps, at the stated density. Of several coolings of each, the amorphous one of lowest energy was annealed by the learned potential PET-MAD. The amorphous ones were 6 from NEP89. VASP, in r²SCAN+rVV10 without spin, then relaxed each glass's atoms at 0 K. Springs hindered gas molecules from forming while it was hot. The density is an input. So fast a quench leaves far more dangling bonds than a real film has, and the composition may really crystallise or unmix.", "cell": "Number 4 of 6. One cell's values scatter about the glass's.", "atoms_in_the_cell": {"H": 28, "N": 6, "Si": 87}, "structure": {"method": "A learned potential's quench, last relaxed in r²SCAN+rVV10 by our DFT code.", "cubic_cell_side_angstrom": 12.544, "positions_angstrom": {"H": [[7.52, 9.91, 4.24], [4.83, 7.68, 11.55], [0.77, 2.4, 1.43], [2.81, 3.19, 1.95], [2.49, 5.11, 0.97], [9.49, 7.2, 4.11], [2.92, 7.54, 1.15], [5.66, 5.8, 12.46], [11.25, 7.34, 6.28], [0.74, 3.84, 2.94], [7.63, 7.54, 0.72], [1.26, 5.94, 6.07], [5.81, 9.69, 2.75], [11.72, 5.53, 2.34], [6.52, 6.01, 2.6], [8.61, 10.94, 2.52], [4.56, 5.87, 4.46], [1.41, 5.7, 4.13], [6.11, 8.17, 5.04], [0.74, 7.42, 11.74], [6.96, 9.85, 0.5], [11.8, 12.23, 9.84], [7.11, 6.16, 11.14], [9.24, 9.48, 3.71], [1.05, 7.83, 4.84], [10.19, 7.31, 1.78], [3.87, 8.27, 5.53], [8.85, 5.89, 12.51]], "N": [[6.16, 11.1, 9.9], [9.53, 9.31, 0.23], [7.6, 8.63, 10.84], [8.69, 11.19, 10.94], [9.91, 12.21, 0.65], [8.22, 10.02, 8.44]], "Si": [[4.07, 1.25, 10.84], [12.02, 4.55, 11.87], [5.18, 11.02, 2.48], [7.63, 10.16, 10.04], [5.69, 11.14, 6.29], [6.91, 9.36, 5.46], [10.37, 9.99, 4.51], [0.74, 4.38, 4.33], [8.91, 4.71, 0.89], [10.3, 3.99, 10.43], [3.21, 10.64, 1.33], [8.81, 1.52, 3.28], [12.2, 10.44, 11.39], [10.92, 4.31, 4.93], [3.11, 8.46, 6.8], [9.03, 5.83, 4.5], [2.08, 0.18, 1.45], [1.32, 3.24, 11.26], [11.25, 2.57, 8.74], [7.44, 2.01, 10.61], [0.06, 9.37, 0.92], [5.43, 5.17, 9.19], [7.63, 5.03, 2.79], [2.67, 4.96, 12.04], [3.44, 10.42, 11.6], [8.89, 1.16, 5.55], [11.93, 0.06, 7.22], [11.35, 7.23, 9.19], [4.94, 4.91, 11.51], [6.91, 2.86, 3.21], [11.05, 0.88, 10.31], [8.51, 4.46, 7.61], [6.6, 7.16, 8.06], [4.67, 8.46, 8.49], [2.1, 8.64, 1.73], [3.82, 4.96, 7.46], [2.07, 6.46, 7.2], [11.85, 2.32, 1.68], [2.25, 10.95, 4.61], [12.52, 1.01, 5.13], [8.68, 11.63, 7.91], [5.56, 2.69, 11.8], [1.63, 11.54, 10.61], [10.97, 2.25, 3.79], [9.49, 5.84, 9.28], [8.38, 8.8, 7.22], [10.1, 11.81, 6.05], [10.73, 8.1, 0.64], [9.96, 10.87, 12.07], [2.85, 11.68, 8.53], [0.74, 6.0, 8.99], [3.77, 8.28, 10.68], [5.15, 5.04, 5.55], [3.73, 1.31, 8.48], [6.37, 12.31, 0.91], [3.47, 1.89, 2.22], [7.13, 0.3, 6.75], [1.87, 10.45, 6.81], [10.04, 2.98, 6.7], [5.04, 10.72, 8.56], [10.72, 8.74, 6.44], [10.59, 1.19, 0.07], [1.91, 6.84, 10.83], [11.14, 4.5, 1.44], [1.74, 2.55, 5.46], [3.66, 1.61, 4.49], [0.07, 9.16, 9.51], [8.86, 0.14, 10.0], [0.75, 12.26, 3.36], [11.64, 6.76, 11.45], [12.22, 10.26, 7.5], [5.72, 1.95, 7.37], [5.64, 1.93, 1.44], [1.37, 8.93, 3.89], [6.89, 3.37, 8.8], [9.02, 2.87, 12.02], [0.76, 3.64, 9.03], [8.58, 12.23, 1.79], [7.88, 8.81, 0.01], [7.29, 5.81, 6.19], [4.35, 11.86, 4.55], [12.16, 10.27, 3.06], [1.9, 1.0, 11.76], [7.7, 7.06, 10.12], [5.3, 11.81, 11.28], [2.46, 3.02, 7.63], [5.52, 2.8, 5.14]]}}, "density": {"method": "It's an input.", "g_per_cm3": 2.15}, "pressure": {"method": "The static pressure at that density, in r²SCAN+rVV10 by our DFT code.", "known_error": "It was within 1.5 GPa of VASP's in 19 films. It depends on the quench, and isn't a prediction of a deposited film's stress.", "gpa": 2.6}, "thermal_conductivity": {"method": "Calculated by the harmonic theory of Allen and Feldman, in r²SCAN+rVV10 without spin, by our plane-wave PAW DFT code. That relaxed the cell's atoms again at its volume, to 0.003 eV/Å, and found its force constants by perturbation theory, at 500 eV and the k-point (¼, ¼, ¼). They were interpolated to 4×4×4 wavevectors. The long-ranged forces of the Born charges are left out in this cell, where the filled and empty levels at that k-point, which may be a defect's, lie within 0.5 eV, and the levels there are smeared by 0.05 eV. A mode's diffusivity sums its couplings to the others by the heat flux, and we gave that sum's delta function a Gaussian's standard deviation of 1.2 meV, which is four spacings of the lower half of the modes. The modes have Bose–Einstein statistics, and the structure is frozen at every temperature. Anharmonicity, the long free paths of sound waves, any electrons' heat and a film's interfaces are left out.", "known_error": "It failed its check, and can read far too low. For 17 films of silicon nitride, silicon and carbon at room temperature, it gave a median 0.7 of the measured value, and 0.4 to 1.0 for eight in ten. It told them apart no better than one constant does. Hydrogenated silicon came out at a third of the measured value, and a bulk diamond-like carbon at under a tenth. Three carbon films read 0.8 to 1.5 at room temperature, and 0.4 to 0.9 at 100 K.", "at_300_k_w_per_m_k": 0.535, "along_x_y_and_z_at_300_k_w_per_m_k": [0.541, 0.477, 0.586], "by_temperature_w_per_m_k": {"100 K": 0.321, "150 K": 0.417, "200 K": 0.475, "250 K": 0.511, "300 K": 0.535, "400 K": 0.561, "500 K": 0.575, "600 K": 0.583}}, "run_times": ["r²SCAN+rVV10 relaxation, perturbation theory and Allen–Feldman sums in our DFT code (121 atoms): 1,750 s on 16 vCPUs (AMD EPYC)."]}